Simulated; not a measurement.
{"formula": "CuSeO3", "space_group": "C2/m", "property": "refractive index and optical absorption", "method": {"name": "r²SCAN+rVV10 by independent particles, moved to HSE06's gap, without excitons, local fields, phonons or spin–orbit coupling", "program": "dft", "known_error": "We have no test on magnets, and in our tests on 54 other crystals with direct gaps over 1.2 eV, it missed the refractive index measured below the gap by 3% on average."}, "notes": ["The onsets share the error of HSE06's gap. In our tests on nine magnetic oxides of copper, HSE06's gap was always wider than the measured one, by 1.4 eV on average.", "Coordinates of k are in the reciprocal axes of the conventional cell.", "The remaining notes are on the crystal's structure and ground state.", "r²SCAN binds monovalent Cu in oxides too weakly against divalent Cu and the metal, by about 0.1 eV for each Cu atom in our test against measurement. So it makes Cu₂O unstable against CuO and Cu, though the real one is stable.", "Without a U, the gap in r²SCAN+rVV10 of a compound with moments on an open d shell can be several times too narrow.", "r²SCAN+rVV10 can choose the wrong magnetic order, or give one to a crystal that really has none."], "caution": "Some of these results are doubtful; see the notes after them.", "structure": {"cell": {"a": 6.433, "b": 7.054, "c": 6.929, "beta": 119.01}, "sites": [["Cu", "4e", 0.25, 0.25, 0], ["Se", "4i", 0.1574, 0, 0.3451], ["O", "4i", 0.136, 0, 0.8792], ["O", "8j", 0.2626, 0.1928, 0.2753]], "relaxed_in": "r²SCAN+rVV10", "starting_structure": "a calculated one from the Alexandria database"}, "values": {"refractive_index_at_long_wavelengths": 1.95, "electronic_permittivity": 3.8, "refractive_index_at_589_nm": 2.01, "refractive_index_at_589_nm_by_polarisation": {"at 56° from c": 1.92, "at 27° from a": 2.0, "along b": 2.11}, "birefringence_at_long_wavelengths": 0.174, "birefringence_at_589_nm": 0.195, "abbe_number": 18, "onset_of_direct_absorption_at_1_per_μm_eV": 3.37, "onset_above_band_gap_eV": 0.1, "onset_of_direct_absorption_at_10_per_μm_eV": 3.52, "direct_absorption_at_589_nm_per_μm": 0, "efficiency_of_an_ideal_solar_cell_0.5_μm_thick_by_direct_absorption_percent": 1.8}, "ground_state": {"method": "r²SCAN+rVV10", "program": "dft", "energy_above_hull_meV_per_atom": 20, "magnetic_order": "antiferromagnetic"}, "notes_on_the_results": {"notes": ["Every transition is moved up by 2.08 eV, which makes the least direct gap 3.37 eV, as in HSE06. The band gap in HSE06 is 3.27 eV, and without phonons nothing is absorbed between the two.", "The transition across r²SCAN+rVV10's least direct gap, at the zone-boundary point k = (0.5, 0.5, 0), is weak: its Kane energy 2|p|²/m is 0.07 eV, as a mean over polarisations. No transition at that point up to 3.0 eV higher has a mean Kane energy of 1 eV.", "Some polarisation reaches 1 per μm at 3.37 eV, and at 3.50 eV all of them do, a spread of 0.13 eV. The first polarisation lies at 19° from a and the last along b, 90° apart.", "Up to 10 eV, the mean ε₂, smoothed by 0.1 eV, has 5 peaks, of which the lowest in energy and the most prominent are 1.8 at 3.6 eV, 2.3 at 4.6 eV, 2.1 at 5.3 eV and 4.0 at 8.2 eV.", "The shift exceeds the gap that it corrects, so the strength of the absorption near the edge is uncertain. Where that absorption is strong, the index is uncertain too, even at long wavelengths. In a magnet one shift for all transitions is crude, and those within an ion's own shell, which colour many such crystals, are missing. Local fields would lower the index and the absorption most for light polarised perpendicular to its layers. In our tests on four layered semiconductors, that index less the one within the layers was 0.2 to 0.6 too high, so a large birefringence may be half the real one, and a small one many times too small or of the wrong sign.", "The remaining notes are on the crystal's structure and ground state.", "The crystal lies 20 meV per atom above another structure of this formula, one from the Materials Project in space group Pbca."]}, "run_times": {"this_property": ["HSE06 single point with band energies (10 atoms, 63 k-points, bands at 7 k-points, spin-polarised): 27 s on 16 vCPUs (AMD EPYC).", "r²SCAN+rVV10 single point with independent-particle optics (10 atoms, 288 k-points, 144-point k-mesh for the optics, 84 bands, k·p interpolation between the k-points, spin-polarised): 34 s on 16 vCPUs (AMD EPYC).", "r²SCAN+rVV10 single point with independent-particle optics (10 atoms, 288 k-points, 1 k-point for the optics, 14 empty bands, spin-polarised): 54 s on 16 vCPUs (AMD EPYC).", "Together these used 31 vCPU-minutes."]}}